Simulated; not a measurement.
{"formula": "BaMg5In7", "space_group": "Imm2", "property": "plasma frequency and Fermi velocity", "method": {"name": "r²SCAN", "program": "The DFT code and BoltzTraP2 26.3.1", "known_error": "In our tests on 28 metals, its plasma frequencies missed the measured ones by 13% in the median and were mostly too high, most of all in the magnets Fe and FeSn, at 1.7 and 2.6 times the measured."}, "notes": ["BoltzTraP2 interpolated the bands from 2178 irreducible k-points. The sums over the Fermi surface are at 300 K, without spin–orbit coupling. The plasma frequency is Drude's, unscreened. All electrons are taken to have one mean free path λ, which isn't calculated. Correlations that make electrons heavier are left out."], "values": {"plasma_frequency_eV": 4.89, "rms_fermi_velocity_1e5_m_per_s": 8.25, "resistivity_times_mean_free_path_1e-16_ohm_m2": 17.8, "lowest_plasma_frequency_eV": 4.65, "highest_plasma_frequency_eV": 5.29, "resistivity_times_mean_free_path_along_best_axis_1e-16_ohm_m2": 15.1, "resistivity_times_mean_free_path_along_worst_axis_1e-16_ohm_m2": 19.8}, "structure": {"cell": {"a": 6.312, "b": 10.332, "c": 10.119}, "sites": [["Ba", "2a", 0, 0, 0], ["Mg", "2b", 0, 0.5, 0.2648], ["Mg", "8e", 0.2476, 0.2522, 0.747], ["In", "2a", 0, 0, 0.3523], ["In", "2a", 0, 0, 0.6513], ["In", "2b", 0, 0.5, 0.7244], ["In", "4d", 0, 0.2916, 0.4924], ["In", "4d", 0, 0.3484, 0.0013]], "relaxed_in": "r²SCAN", "starting_structure": "a calculated one from the Alexandria database"}, "ground_state": {"method": "r²SCAN", "program": "dft", "energy_above_hull_meV_per_atom": 38, "magnetic_order": "none"}, "notes_on_the_results": {"notes": ["The plasma frequency is 5.29 eV along a, 4.71 along c and 4.65 along b, with a root mean square of 4.89. On their own k-mesh, these sums have 0.34 states per eV and atom at the Fermi level.", "The resistivity times λ is 15.1 × 10⁻¹⁶ Ω m² along a, 19.3 along c and 19.8 along b, with a harmonic mean of 17.8."]}, "run_times": {"this_property": ["r²SCAN single point with band energies, 10 runs (13 atoms, 160 k-points): from 15 s (bands at 51 k-points) to 93 s (bands at 1,089 k-points) on 16 vCPUs (AMD EPYC), summing to 8.8 min.", "BoltzTraP2, band interpolation and Boltzmann transport, 5 runs (13 atoms, 8 bands): from 4 s (51 irreducible k-points) to 25 s (2,178 irreducible k-points) on 4 vCPUs (AMD EPYC), summing to 53 s.", "Together these used 2.4 vCPU-hours."]}}